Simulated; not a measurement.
{"property": "core-level binding energies and their shifts (XPS)", "surface": "hydroxylated wurtzite ZnO(0001), with 5.6 bridging OH per nm²", "species": "What this step leaves on the surface.", "step": "Oxidant's insertion, on hydroxylated wurtzite ZnO(0001), with 5.6 bridging OH per nm²: first ZnEt₂ binds at O–H and loses Et as C₂H₆; and in this step O₃ enters the grafted atom's bond to Et", "equation": "O–ZnEt* + O₃ → O–Zn(OOOEt)*", "notation": "A star marks what is bound to the surface. The atoms before a grafted atom count the surface's hydrogens that its ligands have taken, and it may be bonded to more. Et is ethyl.", "molecules": ["ZnEt₂, diethylzinc (DEZ)", "O₃, ozone"], "structure_from": "r²SCAN+rVV10 in our DFT code relaxed it, after a search with a learned potential. In that functional the step's energy is -3.28 eV, where a negative one is downhill. That doesn't show that the step occurs, and the product may have lower forms.", "series": ["Core levels after a step on several surfaces: first ZnEt₂ binds at X–H and loses Et as C₂H₆; and in this step O₃ enters the grafted atom's bond to Et, changing the surface"], "slab": "The slab was cut from the bulk crystal, with 4 bilayers, of which the lowest 2 are held. It has one OH for every two top Zn, at places that were sought with the learned potential PET-MAD and ranked in r²SCAN+rVV10. Its back has H on half of the O, which fills its bands. Here its cell has 57 O, 49 Zn, 16 H and 2 C in all, on 1.08 nm², which makes 0.92 of the added species per nm². The slab is undoped, so the field of the crystal's spontaneous polarisation isn't screened by carriers.", "definition": "A binding energy is the energy that takes one electron out of that atom's core shell, with the other electrons relaxed and the nuclei held, as in the main line of an X-ray photoelectron spectrum (XPS). It counts from the clean face's vacuum level, with the substrate's own lines held where they are on the clean face, as spectra are aligned in practice. A measured spectrum counts from the sample's Fermi level, and so lies several eV lower, so it's the distances between the lines here, the substrate's included, that compare with one. A shift is this line less the other, so that a positive one is a higher binding energy. Its initial-state part is the change in the depth of the shell's Kohn–Sham level without a hole, and its final-state part is the rest, which is negative where the hole is better screened. Satellites, multiplets and vibrations are left out.", "method": "Plane-wave PAW DFT in VASP 6.6.1, in r²SCAN, HSE06 and PBEsol, all on that one structure, with a cutoff of 450 eV, real-space projectors, Gaussian smearing of 0.05 eV, the Γ point, and the Coulomb kernel cut off across the vacuum. The PAW files are O, Zn, H and C. Each energy is the difference of two self-consistent total energies, with and without the hole (ΔSCF). The hole is spherical and has no spin, and the rest of the core is frozen. The runs have no spin. The electron leaves the slab. Our own classical correction turns the thin slab, with a hole in every cell, into a thick solid with one hole. It treats the hole as a charge in a layered dielectric (after Komsa and Pasquarello, Phys. Rev. Lett. 110, 095505, 2013), whose permittivity is the slab's own answer to a field in r²SCAN. With a hole the bands' fillings are held, with few or no empty bands, so VASP's warnings of too few bands and of their order are expected. The energy is minimised until a step gains under 3 meV, or for at most 16 steps (twice, if those still gain over 30), in PBEsol from the ground state's orbitals, and then in each other functional from the last one's. That aims at the state which grows out of the ground state, though where the hole pulls an empty level down, electrons can drift into it. Charges are Bader's, from critic2, and count the hole's own. They're only a rough guide to a shift, since a hole makes its atom's basin swell, and the border between two atoms of one element moves easily. So a species' gain of Bader electrons overstates what the hole draws from the slab, most of all where its atom is bonded to the surface. A bond here is a distance within about 0.4 Å of the sum of two covalent radii.", "scale": "The calculation gives only differences, so each functional is made to match one measured line of each element, which no shift depends on: Zn 2p3/2 at 1021.8 eV from the Fermi level in zinc (as given by the X-Ray Data Booklet), with HSE06 made to match r²SCAN on ZnMe2 gas instead; O 1s at 539.9 eV in H2O gas (as given by Ozaki et al., 2016); C 1s at 290.84 eV in CH4 gas (as given by Wang and Chong, 2025). ", "known_errors": "Our lab check was on OH, water and small molecules on oxides, half of them on TiO₂. r²SCAN missed 14 measured shifts between two lines of one element in one sample by 0.30 eV on average, or 11% of their mean size (HSE06 by 0.31 eV and PBEsol by 0.29 eV), and by 1.1 at most, and had the right sign in 14 of the 14 of 0.2 eV or more. It missed 4 distances between lines of unlike elements by 0.34 eV on average, or 0.16% (HSE06 by 0.26 eV and PBEsol by 0.53 eV), and by 0.5 at most. That met our own marks. It had no case like this one, with such a species on this sort of substrate, so these values' errors may be larger. The scale of Zn is set in a metallic crystal, and carries over to other materials less well. On such scales r²SCAN's binding energies of gases were off from measurements by -0.1 to +0.1 eV for Sn, -1.2 to -0.3 eV for Ti, -1.1 to -0.3 eV for Cr, +0.3 to +0.4 eV for Fe and +0.2 to +0.9 eV for Co (at most 0.3%), and no other element was tested. A distance between such a line and another element's has that error too, and shifts between like compounds should be surer. On the molecules by which we chose the PAW files, r²SCAN's shifts differed on average from those of all-electron PySCF, whose whole core relaxes, by 0.14 eV for Zn (6%; 3 molecules; 0.29 eV in the final-state part alone), 0.03 eV for O (2%; 8 molecules; 0.05 eV in the final-state part alone) and 0.05 eV for C (1%; 10 molecules; 0.03 eV in the final-state part alone). In tests on a few insulators and semiconductors, a line moved by 0.03 eV on average and 0.16 at most with the holes twice as far apart, at the same coverage (21 holes, in PBEsol); by 0.03 eV on average and 0.10 at most with a thicker slab (9 holes, in PBEsol); by 0.01 eV on average and 0.08 at most with a finer k-mesh (15 holes, in PBEsol); by 0.03 eV on average and 0.13 at most with a cutoff of 600 eV and exact projectors (9 holes, in r²SCAN). Between our thin slabs of one compound, the distance of the substrate's own lines from each other varies by up to about 0.4 eV (0.7 in SrTiO₃). No shift of a surface species from a free molecule was checked against measurements, and such a one also has the error of the face's vacuum level. The lines are for this coverage, and include the field of the species in the other cells. In three PBEsol tests outside metals, a quarter of the coverage moved a line by 0.14 to 0.37 eV, or 14 to 27% of the species' change to the vacuum level. A line also depends on its structure: bonds 0.02 Å shorter moved one molecule's Hf 4f by 0.22 eV.", "substrate": {"about": "Its own lines are of a hole on one atom near the clean slab's middle, which is only 5 Å under its outermost atoms, moved by their initial-state shifts to the mean of that element's atoms there.", "doubt": "This polar slab has a field of its own, which tilted the inner levels by about 0.14 eV a bilayer in a PBEsol test of one ending. That lowers the top's lines against the substrate's own by roughly 0.2 eV, which isn't taken out, and can be most of a shift.", "binding_energy_eV": {"Zn 2p3/2": {"r²SCAN": 1024.07, "HSE06": 1024.06, "PBEsol": 1024.09}, "O 1s": {"r²SCAN": 533.28, "HSE06": 533.11, "PBEsol": 533.52}}, "standard_deviation_of_those_atoms'_levels_in_r²SCAN_eV": {"Zn": 0.13, "O": 0.07}, "electronic_permittivity_in_the_slab's_middle_in_r²SCAN": 4.6, "change_of_the_vacuum_level_from_the_clean_face's_in_r²SCAN_eV": 1.14}, "lines": [{"line": "Zn 2p3/2", "atom": "Zn1", "which_is": "Zn in C2H5O3Zn, bonded to O, and to 2 O of the surface", "atoms_like_it_with_itself": 1, "bond_lengths_ang": {"O": [1.89], "surface O": [1.85, 1.94]}, "height_over_the_clean_face's_outermost_heavy_atom_ang": 1.1, "binding_energy_eV": {"r²SCAN": 1025.16, "HSE06": 1025.32, "PBEsol": 1025.09}, "shifts": [{"from": "the substrate's own line", "eV": {"r²SCAN": 1.09, "HSE06": 1.26, "PBEsol": 1.0}, "initial-state_part_in_r²SCAN_eV": 1.02, "final-state_part_in_r²SCAN_eV": 0.07}, {"from": "free ZnEt2's Zn bonded to 2 C", "eV": {"r²SCAN": -3.25, "HSE06": -3.09, "PBEsol": -3.28}, "initial-state_part_in_r²SCAN_eV": -2.29, "final-state_part_in_r²SCAN_eV": -0.96}], "in_r²SCAN": {"bader_charge_without_and_with_the_hole_e": [1.21, 1.75], "species'_gain_of_bader_electrons_with_the_hole": 0.32, "correction_for_the_hole's_images_already_included_eV": 3.12}}, {"line": "O 1s", "atom": "O2", "which_is": "O in C2H5O3Zn, bonded to C and O", "atoms_like_it_with_itself": 1, "bond_lengths_ang": {"C": [1.43], "O": [1.5]}, "height_over_the_clean_face's_outermost_heavy_atom_ang": 0.9, "doubt": "Its energy was slow to settle, probably as electrons drifted into a level that the hole pulls down. So every functional's value may include some or all of that transfer, and a measured line may be split, or lie higher. ", "binding_energy_eV": {"r²SCAN": 536.21, "HSE06": 536.35, "PBEsol": 536.24}, "shifts": [{"from": "the substrate's own line", "eV": {"r²SCAN": 2.93, "HSE06": 3.23, "PBEsol": 2.72}, "initial-state_part_in_r²SCAN_eV": 2.4, "final-state_part_in_r²SCAN_eV": 0.53}, {"from": "free O3's O bonded to O", "eV": {"r²SCAN": -5.54, "HSE06": -5.41, "PBEsol": -5.53}, "initial-state_part_in_r²SCAN_eV": -2.83, "final-state_part_in_r²SCAN_eV": -2.71}], "in_r²SCAN": {"bader_charge_without_and_with_the_hole_e": [-0.67, -0.43], "species'_gain_of_bader_electrons_with_the_hole": 0.21, "correction_for_the_hole's_images_already_included_eV": 3.26}}, {"line": "C 1s", "atom": "C3", "which_is": "C in C2H5O3Zn, bonded to 2 H, O and C", "atoms_like_it_with_itself": 1, "bond_lengths_ang": {"H": [1.09, 1.09], "O": [1.43], "C": [1.51]}, "height_over_the_clean_face's_outermost_heavy_atom_ang": 1.7, "binding_energy_eV": {"r²SCAN": 289.47, "HSE06": 289.56, "PBEsol": 289.41}, "shifts": [{"from": "free ZnEt2's C bonded to 2 H, C and Zn", "eV": {"r²SCAN": 0.01, "HSE06": 0.09, "PBEsol": -0.21}, "initial-state_part_in_r²SCAN_eV": 0.78, "final-state_part_in_r²SCAN_eV": -0.77}], "in_r²SCAN": {"bader_charge_without_and_with_the_hole_e": [0.48, -0.6], "species'_gain_of_bader_electrons_with_the_hole": 0.15, "correction_for_the_hole's_images_already_included_eV": 3.3}}, {"line": "O 1s", "atom": "O4", "which_is": "O in C2H5O3Zn, bonded to 2 O", "atoms_like_it_with_itself": 1, "bond_lengths_ang": {"O": [1.4, 1.5]}, "height_over_the_clean_face's_outermost_heavy_atom_ang": 2.0, "doubt": "Its energy was slow to settle, probably as electrons drifted into a level that the hole pulls down. So every functional's value may include some or all of that transfer, and a measured line may be split, or lie higher. ", "binding_energy_eV": {"r²SCAN": 537.08, "HSE06": 537.36, "PBEsol": 537.21}, "shifts": [{"from": "the substrate's own line", "eV": {"r²SCAN": 3.8, "HSE06": 4.25, "PBEsol": 3.68}, "initial-state_part_in_r²SCAN_eV": 3.36, "final-state_part_in_r²SCAN_eV": 0.44}, {"from": "free O3's O bonded to 2 O", "eV": {"r²SCAN": -10.22, "HSE06": -10.16, "PBEsol": -10.05}, "initial-state_part_in_r²SCAN_eV": -6.89, "final-state_part_in_r²SCAN_eV": -3.33}], "in_r²SCAN": {"bader_charge_without_and_with_the_hole_e": [-0.11, -0.05], "species'_gain_of_bader_electrons_with_the_hole": 0.41, "correction_for_the_hole's_images_already_included_eV": 3.12}}, {"line": "O 1s", "atom": "O5", "which_is": "O in C2H5O3Zn, bonded to O and Zn", "atoms_like_it_with_itself": 1, "bond_lengths_ang": {"O": [1.4], "Zn": [1.89]}, "height_over_the_clean_face's_outermost_heavy_atom_ang": 2.4, "binding_energy_eV": {"r²SCAN": 535.23, "HSE06": 535.3, "PBEsol": 535.34}, "shifts": [{"from": "the substrate's own line", "eV": {"r²SCAN": 1.96, "HSE06": 2.18, "PBEsol": 1.81}, "initial-state_part_in_r²SCAN_eV": 1.28, "final-state_part_in_r²SCAN_eV": 0.68}, {"from": "free O3's O bonded to O", "eV": {"r²SCAN": -6.52, "HSE06": -6.46, "PBEsol": -6.44}, "initial-state_part_in_r²SCAN_eV": -3.96, "final-state_part_in_r²SCAN_eV": -2.56}], "in_r²SCAN": {"bader_charge_without_and_with_the_hole_e": [-0.54, -0.28], "species'_gain_of_bader_electrons_with_the_hole": 0.26, "correction_for_the_hole's_images_already_included_eV": 3.28}}, {"line": "C 1s", "atom": "C6", "which_is": "C in C2H5O3Zn, bonded to 3 H and C", "atoms_like_it_with_itself": 1, "bond_lengths_ang": {"H": [1.09, 1.09, 1.1], "C": [1.51]}, "height_over_the_clean_face's_outermost_heavy_atom_ang": 2.0, "binding_energy_eV": {"r²SCAN": 288.46, "HSE06": 288.53, "PBEsol": 288.4}, "shifts": [{"from": "free ZnEt2's C bonded to 3 H and C", "eV": {"r²SCAN": -1.9, "HSE06": -1.84, "PBEsol": -2.01}, "initial-state_part_in_r²SCAN_eV": -0.74, "final-state_part_in_r²SCAN_eV": -1.16}], "in_r²SCAN": {"bader_charge_without_and_with_the_hole_e": [0.02, -1.11], "species'_gain_of_bader_electrons_with_the_hole": 0.11, "correction_for_the_hole's_images_already_included_eV": 3.36}}, {"line": "O 1s", "atom": "O7", "which_is": "surface O bonded to H and Zn, and to Zn of the species", "atoms_like_it_with_itself": 1, "bond_lengths_ang": {"H": [0.96], "Zn": [2.04], "species Zn": [1.94]}, "height_over_the_clean_face's_outermost_heavy_atom_ang": 0.6, "binding_energy_eV": {"r²SCAN": 535.29, "HSE06": 535.3, "PBEsol": 535.28}, "shifts": [{"from": "the substrate's own line", "eV": {"r²SCAN": 2.01, "HSE06": 2.18, "PBEsol": 1.76}, "initial-state_part_in_r²SCAN_eV": 0.91, "final-state_part_in_r²SCAN_eV": 1.1}], "in_r²SCAN": {"bader_charge_without_and_with_the_hole_e": [-1.26, -0.84], "correction_for_the_hole's_images_already_included_eV": 3.06}}, {"line": "Zn 2p3/2", "atom": "Zn8", "which_is": "surface Zn bonded to 4 O", "atoms_like_it_with_itself": 3, "bond_lengths_ang": {"O": [1.97, 1.97, 1.99, 2.11]}, "height_over_the_clean_face's_outermost_heavy_atom_ang": -1.3, "binding_energy_eV": {"r²SCAN": 1024.66, "HSE06": 1024.72, "PBEsol": 1024.57}, "shifts": [{"from": "the substrate's own line", "eV": {"r²SCAN": 0.58, "HSE06": 0.66, "PBEsol": 0.48}, "initial-state_part_in_r²SCAN_eV": 0.38, "final-state_part_in_r²SCAN_eV": 0.2}], "in_r²SCAN": {"bader_charge_without_and_with_the_hole_e": [1.3, 1.87], "range_of_the_like_atoms'_initial-state_shifts_from_this_one_eV": [-0.14, 0.04], "correction_for_the_hole's_images_already_included_eV": 2.87}}, {"line": "O 1s", "atom": "O9", "which_is": "surface O bonded to 3 Zn, and to Zn of the species", "atoms_like_it_with_itself": 1, "bond_lengths_ang": {"Zn": [2.0, 2.13, 2.2], "species Zn": [1.85]}, "height_over_the_clean_face's_outermost_heavy_atom_ang": -0.1, "binding_energy_eV": {"r²SCAN": 532.69, "HSE06": 532.59, "PBEsol": 532.96}, "shifts": [{"from": "the substrate's own line", "eV": {"r²SCAN": -0.58, "HSE06": -0.53, "PBEsol": -0.56}, "initial-state_part_in_r²SCAN_eV": -0.54, "final-state_part_in_r²SCAN_eV": -0.04}], "in_r²SCAN": {"bader_charge_without_and_with_the_hole_e": [-1.23, -0.79], "correction_for_the_hole's_images_already_included_eV": 2.97}}, {"line": "O 1s", "atom": "O10", "which_is": "surface O bonded to H and 2 Zn", "atoms_like_it_with_itself": 1, "bond_lengths_ang": {"H": [0.96], "Zn": [2.04, 2.08]}, "height_over_the_clean_face's_outermost_heavy_atom_ang": 0.2, "binding_energy_eV": {"r²SCAN": 534.26, "HSE06": 534.2, "PBEsol": 534.34}, "shifts": [{"from": "the substrate's own line", "eV": {"r²SCAN": 0.99, "HSE06": 1.09, "PBEsol": 0.81}, "initial-state_part_in_r²SCAN_eV": 0.0, "final-state_part_in_r²SCAN_eV": 0.99}], "in_r²SCAN": {"bader_charge_without_and_with_the_hole_e": [-1.27, -0.81], "correction_for_the_hole's_images_already_included_eV": 3.0}}], "agreement_of_the_functionals": {"shifts_whose_sign_they_agree_on": 13, "shifts_whose_sign_they_disagree_on": 0, "other_shifts_within_0.1_eV_of_zero_in_one_or_more": 1, "their_mean_span": "0.26 eV, or 9% of the shifts' mean size"}, "clean_face's_top_atoms'_binding_energies_in_r²SCAN_eV": ["O bonded to H and 3 Zn, 0.0 Å deep: 534.63", "Zn bonded to 5 O, 1.1 Å deep: 1024.53", "Zn bonded to 4 O, 1.4 Å deep: 1024.38", "O bonded to 4 Zn, 1.7 Å deep: 533.29", "O bonded to 4 Zn, 2.1 Å deep: 533.06"], "structure": {"about": "In Å, with z along the outward normal. The atoms with lines are numbered, and the rest of the species and the slab's nearest atoms follow.", "cell_ang": [[11.174, 0.0, 0.0], [-5.587, 9.677, 0.0], [0.0, 0.0, 24.0]], "atoms": ["Zn1 0.00 0.00 0.00", "O2 -1.43 2.81 -0.19", "C3 -2.44 3.50 0.54", "O4 -0.41 2.39 0.83", "O5 -0.78 1.12 1.30", "C6 -2.03 4.91 0.88", "O7 -0.54 -1.79 -0.52", "Zn8 -3.42 2.38 -2.41", "O9 1.18 0.75 -1.22", "O10 0.79 -4.91 -0.97", "H -1.15 4.93 1.53", "H -1.80 5.47 -0.03", "H -2.85 5.43 1.39", "H -3.32 3.52 -0.11", "H -2.68 2.91 1.43", "H -1.31 -2.10 -0.02", "H 0.44 -4.25 -0.36", "O -2.37 0.80 -2.96", "O -5.22 2.69 -3.15", "O -2.48 4.09 -2.84", "Zn 2.11 -0.53 -2.42", "Zn -0.69 -2.24 -2.50", "Zn -0.54 -5.38 -2.44", "Zn 2.00 -3.99 -2.38", "O -4.43 0.98 -1.19", "Zn -0.44 0.89 -2.59", "Zn 2.02 2.53 -2.21", "H 0.96 3.96 -0.19", "O 0.26 -3.76 -3.25", "Zn -0.55 4.08 -2.36", "O 0.33 -0.78 -3.25", "O -7.94 1.05 -2.96", "H -4.46 1.06 -0.23", "O 0.29 2.55 -3.22", "Zn -6.06 1.03 -2.53", "O 1.13 4.11 -1.12", "Zn -2.45 0.88 -4.94", "Zn -3.60 -0.73 -2.27", "Zn -2.46 4.14 -4.88"]}, "run_times": ["the ground state of a slab in VASP, in PBEsol and then r²SCAN and then HSE06, with its answer to a field (124 atoms): 5,061 s on 16 vCPUs (AMD EPYC).", "a core hole of a slab in VASP, in PBEsol and then r²SCAN and then HSE06, 10 runs (124 atoms): 1,305 to 3,571 s each on 16 vCPUs (AMD EPYC, Intel Xeon)."]}